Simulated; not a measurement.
{"formula": "Nb4AlC3", "space_group": "P6_3/mmc", "property": "the elastic constants, and the bulk, shear and Young's moduli", "method": {"name": "small strains, starting from the crystal as relaxed in BLYP", "program": "our DFT code", "run_in": "BLYP", "as_run": ["Our DFT code strained the relaxed crystal, in BLYP."], "in_general": "The cell is strained slightly along each independent direction, its atoms are relaxed, and the elastic constants are read from the stresses, in the ground state's own method and magnetic order. The moduli are Hill's means for a dense polycrystal at 0 K. They say how a perfect crystal gives at first, and nothing of when it yields or breaks. Our DFT code, VASP or ABINIT gives the forces and stresses, and our own scripts fit the constants to them. Outside our DFT code they also relax the atoms, and they correct VASP's stress for its cutoff."}, "notes": ["Our DFT code strained the relaxed crystal, in BLYP."], "caution": "Some of these results are doubtful; see the notes after them.", "values": {"bulk_modulus_in_GPa": 196, "shear_modulus_in_GPa": 132, "Young's_modulus_in_GPa": 323}, "structure": {"cell": {"a": 3.192, "c": 24.47}, "sites": [["Nb", "4e", 0, 0, 0.1573], ["Nb", "4f", "1/3", "2/3", 0.0553], ["Al", "2c", "1/3", "2/3", 0.25], ["C", "2a", 0, 0, 0], ["C", "4f", "1/3", "2/3", 0.6088]], "relaxed_in": "BLYP", "starting_structure": "a calculated one from the Materials Project"}, "notes_on_the_results": {"notes": ["Elastic constants in GPa (atoms relaxed under strains of about 2%, x along a and y in the plane of a and b): C₁₁ = 386, C₁₂ = 111, C₁₃ = 116, C₃₃ = 312, C₄₄ = 139.", "A polycrystal, by Hill's mean: bulk modulus 196 GPa, shear modulus 132 GPa, Young's modulus 323 GPa, Poisson's ratio 0.23.", "A strain moves atoms by up to 0.06 Å, so a constant may depend on the strain's size."]}, "run_times": {"this_calculation": ["Our DFT code, BLYP relaxation in a fixed cell for the elastic constants, 5 runs (16 atoms, 1,323 k-points): from 17 s (4 steps) to 2.3 min (5 steps) on 16 vCPUs, summing to 5.2 min.", "Our DFT code, BLYP single point for the elastic constants (16 atoms, 1,323 k-points): 4 s on 16 vCPUs (AMD EPYC).", "Together these used 84 vCPU-minutes."]}}